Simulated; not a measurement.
{"formula": "K2ZnSn2Se6", "space_group": "P4/ncc", "property": "relaxed structure and ground state", "method": {"name": "vdW-DF2", "program": "VASP 6.6.1", "in_general": "The crystal is relaxed with density functional theory in VASP, a plane-wave PAW code, using vdW-DF2, a nonlocal van der Waals functional, with spin. DFT starts from a learned potential's guess (PET-MAD or PET-OMat) where that lies near the starting structure, and from the starting structure too where the guess goes far. A few collinear magnetic orders are tried wherever a moment survives, and the relaxation keeps the starting symmetry unless such an order lowers it. All this is at 0 K, for perfectly ordered crystals, without zero-point energy, spin–orbit coupling or a Hubbard U. VASP gives the energies, forces and stresses, and our own optimiser moves the atoms and the cell, with the stress corrected for the finite cutoff."}, "values": {"volume_Å3_per_atom": 33.4, "density_g_per_cm3": 3.86, "formation_energy_eV_per_atom": -0.743, "band_gap_eV": 1.11, "least_direct_gap_eV": 1.16, "magnetic_order": "none"}, "structure": {"origin_choice": 2, "cell": {"a": 8.47, "c": 20.484}, "sites": [["K", "4c", 0.25, 0.25, 0.0285], ["K", "4c", 0.25, 0.25, 0.3232], ["Zn", "4b", 0.75, 0.25, 0], ["Sn", "8e", 0.75, 0.25, 0.1614], ["Se", "8f", 0.0845, 0.9155, 0.25], ["Se", "16g", 0.0703, 0.5942, 0.0811]], "relaxed_in": "vdW-DF2", "starting_structure": "a measured one from the Crystallography Open Database", "before_relaxation": {"space_group": "P4/ncc", "origin_choice": 2, "cell": {"a": 8.151, "c": 19.57}, "sites": [["K", "4c", 0.25, 0.25, 0.0252], ["K", "4c", 0.25, 0.25, 0.3234], ["Zn", "4b", 0.75, 0.25, 0], ["Sn", "8e", 0.75, 0.25, 0.1617], ["Se", "8f", 0.0853, 0.9147, 0.25], ["Se", "16g", 0.0711, 0.5924, 0.0815]]}}, "measured": ["Measured at an unlisted temperature: a = 8.151 Å and c = 19.570 Å (Zhou et al., Dalton Transactions, 2016; COD 7038846). The relaxed volume is 13.0% larger. In the measured cell, the relaxed fractional coordinates put every atom within 0.07 Å of its measured place."], "notes_on_the_results": {"notes": ["Relaxed K₂ZnSn₂Se₆: space group P4/ncc, 44 atoms in the primitive cell, 33.40 Å³ per atom, 3.86 g/cm³", "Neighbours: K1 has 8 Se (4 at 3.46 and 4 at 3.76 Å). K2 has 8 Se (4 at 3.50 and 4 at 3.60 Å). Zn has 4 Se at 2.61 Å [ZnSe₄ tetrahedron, angles 101 to 114°]. Sn has 4 Se (2 at 2.60 and 2 at 2.69 Å) [SnSe₄ tetrahedron, angles 95 to 118°]. Se1 has 2 Sn at 2.69 Å (85° apart) and 2 K at 3.50 Å. Se2 has 1 Sn at 2.60 Å, 1 Zn at 2.61 Å (Sn–Se–Zn 79°) and 3 K (1 at 3.46, 1 at 3.60 and 1 at 3.76 Å). The shortest Zn–Sn distance is 3.31 Å and Sn–Sn 3.63 Å.", "Formation energy: −0.743 eV per atom, from bcc K (space group Im-3m), hcp Zn (space group P6_3/mmc), grey Sn (space group Fd-3m) and trigonal Se (space group P3_121).", "Magnetism: no moments survive from a start with parallel spins.", "Band gap (vdW-DF2): 1.11 eV, indirect, from a point near k = (0.22, 0.22, 0) to Γ. At their nearest, the two edges' k-points lie 0.23 Å⁻¹ apart. The least direct gap is 1.16 eV, at Γ. Here k is in the reciprocal axes of the conventional cell."]}, "run_times": {"this_calculation": ["The learned potential PET-MAD, first guess at the structure, which DFT may not use (44 atoms): 12 s on 4 vCPUs (Intel Xeon).", "VASP, vdW-DF2 single point, 2 runs (44 atoms): 5.7 min (9 k-points, spin-polarised, light settings) and 9.2 min (16 k-points) on 32 vCPUs (AMD EPYC).", "The learned potential PET-OMat, finite-difference Hessian to precondition DFT's relaxation (44 atoms): 8 s on 4 vCPUs (AMD EPYC).", "VASP, vdW-DF2 relaxation (44 atoms, 9 k-points, 4 steps): 13 min on 32 vCPUs (AMD EPYC).", "VASP, vdW-DF2 single point with band energies (44 atoms, 8 k-points, bands at 32 k-points): 38 min on 32 vCPUs (AMD EPYC).", "Together these used 35 vCPU-hours."]}}